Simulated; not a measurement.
{"formula": "CsTlMnBr4", "space_group": "P2_1/m", "property": "electric field gradients and quadrupole couplings", "method": {"name": "r²SCAN+U+rVV10 (U = 1.7 eV on Mn)", "program": "dft", "known_error": "In our tests on 74 crystals, none a known magnet or with a U, 83 quadrupole couplings lay typically 10% from the measured ones, but small ones can be far off, and in four salts with nearly degenerate d orbitals Fe's Mössbauer splittings were mostly 1.6 to 3 times too large."}, "notes": ["The gradients are for atoms at rest. Vzz is the tensor's principal value of largest size. A coupling is the size of eQVzz/h, for the isotope's tabulated quadrupole moment Q (Stone, IAEA, INDC(NDS)-0833, 2021). A site's number counts its element's sites in the structure's order.", "Spin–orbit coupling is left out, which can move the gradients at and beside Tl. In our tests it moved some heavy elements' by next to nothing, and Bi's in Bi₂Se₃ by over half.", "We haven't compared a gradient at Tl with measurement, so the known error doesn't cover it.", "The gradients are those of the magnetic state, whose order, uneven filling of the orbitals or slight distortion can give a site a gradient or an asymmetry that the structure's symmetry forbids. Where it makes a site's atoms differ, the largest is given. An NQR line leaves out the hyperfine field of that order, which would split it.", "The remaining notes are on the crystal's structure and ground state.", "In our tests on five chlorides and bromides, the gap in r²SCAN with a U was up to 1.5 eV too narrow.", "With spin–orbit coupling a gap in r²SCAN+U+rVV10 is usually too narrow, so it needn't be nearer the real one than the gap without.", "r²SCAN+U+rVV10 can choose the wrong magnetic order, or give one to a crystal that really has none."], "caution": "Some of these results are doubtful; see the notes after them.", "values": {"sites": {"Cs": {"Vzz_1e21_V_per_m2": 3.19, "asymmetry": 0.8, "isotope": "133Cs", "quadrupole_coupling_size_MHz": 0.265, "highest_NQR_line_MHz": 0.053}, "Tl": {"Vzz_1e21_V_per_m2": 7.36, "asymmetry": 0.59}, "Mn": {"Vzz_1e21_V_per_m2": -0.95, "asymmetry": 0.73, "isotope": "55Mn", "quadrupole_coupling_size_MHz": 7.55, "highest_NQR_line_MHz": 2.09}, "Br1": {"Vzz_1e21_V_per_m2": 11.0, "asymmetry": 0.63, "Vzz_axis": "towards a neighbouring Mn", "isotope": "79Br", "quadrupole_coupling_size_MHz": 82.2, "highest_NQR_line_MHz": 43.7}, "Br2": {"Vzz_1e21_V_per_m2": 14.0, "asymmetry": 0.07, "Vzz_axis": "towards a neighbouring Mn", "isotope": "79Br", "quadrupole_coupling_size_MHz": 104, "highest_NQR_line_MHz": 52.3}, "Br3": {"Vzz_1e21_V_per_m2": 10.7, "asymmetry": 0.55, "Vzz_axis": "towards a neighbouring Mn", "isotope": "79Br", "quadrupole_coupling_size_MHz": 79.9, "highest_NQR_line_MHz": 41.9}}}, "structure": {"cell": {"a": 6.689, "b": 7.555, "c": 10.518, "beta": 113.39}, "sites": [["Cs", "2e", 0.1831, 0.25, 0.4119], ["Tl", "2e", 0.3188, 0.25, 0.9743], ["Mn", "2e", 0.6823, 0.25, 0.7939], ["Br", "2e", 0.8903, 0.25, 0.0513], ["Br", "2e", 0.8933, 0.25, 0.6466], ["Br", "4f", 0.4397, 0.5148, 0.7358]], "relaxed_in": "r²SCAN+U+rVV10 (U = 1.7 eV on Mn)", "starting_structure": "a calculated one from the Alexandria database"}, "ground_state": {"method": "r²SCAN+U+rVV10", "program": "dft", "energy_above_hull_meV_per_atom": 45, "magnetic_order": "antiferromagnetic"}, "notes_on_the_results": {"notes": ["By Löwdin's projections, Br1's p orbital along the axis of Vzz holds 1.78 electrons, and the two across it 1.85 each on average; Br2's p orbital along the axis of Vzz holds 1.77 electrons, and the two across it 1.86 each on average; Br3's p orbital along the axis of Vzz holds 1.79 electrons, and the two across it 1.84 each on average. These counts move charge from anions to cations, so they compare only between sites with like neighbours, and to about 0.03 electron. In our tests an imbalance of under 0.2 electron followed the gradient poorly.", "Where the asymmetry is near 1, Vzz's sign and axis say little."]}, "run_times": {"this_property": ["r²SCAN+U+rVV10 single point with electric field gradients (14 atoms, 80 k-points, spin-polarised): 53 s on 16 vCPUs (Intel Xeon).", "r²SCAN+U+rVV10 single point (14 atoms, 80 k-points, spin-polarised): 81 s on 16 vCPUs (Intel Xeon).", "Together these used 36 vCPU-minutes."]}}